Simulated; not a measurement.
{"title": "First ligand exchange, on β-Si₃N₄(10-10) with 4.5 NH₂ and 4.5 NH per nm²: AlMe₃ monomer binds at N–H and loses Me as CH₄", "sort": "first ligand exchange", "process": "Steps of this sort occur in a precursor's half-cycle of atomic layer deposition. These molecules and this surface are one of many combinations that were calculated for comparison, and need not be a working process.", "equation": "N–H* + AlMe₃ → N–AlMe₂* + CH₄", "notation": "A star marks what is bound to the surface. Me is methyl. AlMe₃ arrives as a monomer. Such compounds can form dimers or chains, and the energies leave out what it takes to part those.", "surface": "β-Si₃N₄(10-10) with 4.5 NH₂ and 4.5 NH per nm²", "molecules": ["AlMe₃, trimethylaluminium (TMA)", "CH₄, methane"], "series": [{"series": "on several surfaces: AlMe₃ monomer binds at X–H and loses Me as CH₄", "what_changes": "the surface", "here": "β-Si₃N₄(10-10) with 4.5 NH₂ and 4.5 NH per nm²"}, {"series": "on β-Si₃N₄(10-10) with 4.5 NH₂ and 4.5 NH per nm²: MMe₃ binds at N–H and loses Me as CH₄", "what_changes": "the central atom M", "here": "Al (monomer)"}], "method": {"slab": "The slab was cut from the bulk crystal, with six planes of Si. Its lowest layers are held at the bulk's places, and their cut bonds are capped with H. Its top was annealed with the learned potential PET-MAD-S 1.6, and r²SCAN+rVV10 then chose among several forms. The cell has r²SCAN+rVV10's own lattice constants. For this record DFT relaxed all but the 48 held atoms of the slab's 120 (Si₃₆N₅₄H₃₀), in a periodic cell of 11.56 by 11.56 Å at 98° (1.32 nm²) that is 25 Å high. Any DFT that went into making the slab beforehand, as for its lattice constants, was done in our DFT code, another plane-wave PAW code.", "dft": "Plane-wave PAW DFT in VASP 6.6.1, with a cutoff of 500 eV, the Γ point alone, Gaussian smearing of 0.01 eV and a dipole correction. Each gas is one molecule in a box, at the same cutoff. The PAW datasets are VASP's Al, C_GW_new, H_GW, N_GW_new and Si, whose projectors are applied in real space on slabs. Structures were converged on r²SCAN+rVV10's own forces, to 0.03 eV/Å unless a doubt says otherwise, by our optimiser, in which a learned potential only chooses the next point. Each energy is then a single point from a fresh start, with its total moment held at a whole number. Where a closed shell on a slab had orbitals that polarise easily, or a narrow gap, a start with opposed moments was tried too, and a triplet if that won, if the gap was narrow or, in r²SCAN+rVV10, if one atom had filled and empty levels close together. A molecule with a small gap was tried at other total moments. Other methods began from r²SCAN+rVV10's moments, and on a slab kept an open shell's total. The lowest state is given, and that search can miss a lower one. The values in HSE06-D3(BJ), rev-vdW-DF2 and RPBE are such single points on r²SCAN+rVV10's structures, and not those methods' own minima or saddles. RPBE has no dispersion term, so can put a state that dispersion binds, as it does a large adsorbed molecule, far too high. Short launches in RPBE start each run, seed its spins, and print the charges of r²SCAN+rVV10's orbitals, which they then hold still. Their energies and forces, of which VASP can warn, aren't used.", "search": "Paths were searched with the potential PET-MAD (PET-MAD-S 1.6, learned from r²SCAN without spin), with D3(BJ) added. From 12 choices of reacting atoms it relaxed 224 poses with the bonds half made, tried to climb from 32 of them to saddles, and drove the bonds from 20 other starts, and found 33 paths, repeats included. The choices were of these sorts: at an NH₂ bonded to one Si, with that group's own hydrogen; at an NH bonded to two Si, with that group's own hydrogen; at an NH₂ bonded to one Si, with the proton of a neighbour, an NH₂ bonded to one Si; at an NH bonded to two Si, with the proton of a neighbour, an NH bonded to two Si; at an NH₂ bonded to one Si, with that group's own hydrogen, from a start that also touches an NH₂ bonded to one Si; at an NH bonded to two Si, with that group's own hydrogen, from a start that also touches an NH bonded to two Si. A second learned potential made 177 further searches for saddles and relaxed 200 poses of the adsorbed gas. 7 of the lowest paths were then tried in DFT. The record gives one that runs downhill from the gas if there is one, and otherwise the lowest, preferring those without side reactions. Each saddle has a negative curvature in DFT, and was followed down on both sides. A lower path, or another reaction altogether, may exist. Any barrier between the gas and the path's start wasn't searched for in DFT.", "clusters": "A value “on a cluster” is the slab's in HSE06-D3(BJ), plus the named method's less HSE06-D3(BJ)'s on C3H22AlN5Si3, which is cut from each structure around the reacting atoms, with H on its 7 cut bonds. A gas is its own cluster. Those runs are PySCF's, all-electron and scalar-relativistic (X2C), with density fitting and no counterpoise correction. The functionals are in x2c-TZVPPall with added diffuse functions, and the VV10 and rVV10 terms are evaluated on densities that were converged without them. Whatever the cluster leaves out, such as most of a molecule's binding by dispersion, stays the hybrid's. As a test of the cut, the change from r²SCAN+rVV10 to HSE06-D3(BJ) in the barrier differs by 0.00 eV between cluster and slab, or 0% of that value. In six other cases, ωB97M-V's values on a cluster lay a mean 0.07 eV (6%) from its values on the whole slab in our DFT code, mostly binding more, and 0.19 eV (25%) for one adsorption.", "zero_point_terms": "They are harmonic, from the vibrations of 17 atoms at and around the reacting bonds, with all the others held. Each is for r²SCAN+rVV10's own states, and needn't suit a method whose value is between others. DFT's are from central differences of 0.03 Å, which soften the turning of an X–H, so that a free H₂'s or HF's reads up to about 200i cm⁻¹. "}, "known_errors": ["This sort of step missed our check against measurements. Against 4 measured apparent activation energies, of silanes with silica's OH and of water with Al–CH₃, with zero-point terms added, r²SCAN+rVV10 was off by 0.27 eV on average (31% of their mean size), and too low in 2. On the same structures the error was 0.26 eV (30%) in HSE06-D3(BJ), 0.28 eV (33%) in rev-vdW-DF2, 0.48 eV (56%) in RPBE. Of 5 differences over 0.3 eV between those cases, r²SCAN+rVV10 had the right sign in 3, and was off by 0.45 eV (55%) on average. One reference was measured in supercritical CO₂, and one is our slope through two measured rates. No barrier of a metal precursor, or on a nitride, was checked. As a rough test of energies, one molecule's ligand exchanges in r²SCAN+rVV10 released this share of a whole cycle's measured heat, which includes the film's condensation: 72% for Al₂O₃. These checks, and any counts of repeated searches, are from calculations in our DFT code, another code. On our DFT code's structures for 81 cases, VASP's barriers and energies differed from that code's by a mean 0.016 eV in r²SCAN+rVV10 (1.4% of their mean size), by 0.009 eV or less in HSE06-D3(BJ) and RPBE (under 1%), and by 0.031 eV in rev-vdW-DF2 (3%). In the 38 quickest of 64 cases that were repeated whole, r²SCAN+rVV10's values differed by a median 0.013 eV (1%). But three of those searches ended with another path or site, and had values up to fourfold, or 1.5 eV, apart.", "In 97 random steps of this kind, searched with one potential, a second search with twice the tries found a path more than 0.1 eV lower, or one with no barrier, in 16, where barriers averaged 0.9 eV. Three slower ones hadn't ended, and neither search can find a mechanism that wasn't among its routes.", "In our DFT code, a finer k-mesh moved barriers and reaction energies by under 0.01 eV on average (under 1%), and by 0.17 eV at most.", "Energies are electronic ones, extrapolated to no smearing, with no zero-point, thermal or entropy terms and no spin–orbit coupling. They hold for this slab and coverage, and the slab's size wasn't varied for this case."], "reacting_bonds": {"site_and_mechanism": "at an NH₂ bonded to one Si, with that group's own hydrogen", "bonds_to_form": ["H115–C122", "Al121–N103"], "bonds_to_break": ["N103–H115", "Al121–C122"]}, "outcome": "One saddle was found on the path.", "values": [{"quantity": "barrier", "definition": "The energy of the saddle less that of the adsorbed complex. The path itself starts 0.19 eV above the latter, and no barrier between those two was calculated.", "eV": {"r²SCAN+rVV10": 1.0, "HSE06-D3(BJ)": 1.06, "rev-vdW-DF2": 0.99, "RPBE": 1.07, "ωB97M-V on a cluster": 1.15}, "agreement": "The slab's 3 methods with dispersion span 0.07 eV, or 7% of r²SCAN+rVV10's value.", "zero_point_term_to_add_eV": {"r²SCAN+rVV10": -0.14}}, {"quantity": "saddle's energy from the gas", "definition": "The energy of the saddle less that of the reactants apart. It's negative where the saddle lies below the gas's level.", "eV": {"r²SCAN+rVV10": -0.63, "HSE06-D3(BJ)": -0.63, "rev-vdW-DF2": -0.51, "RPBE": 0.6, "ωB97M-V on a cluster": -0.5}, "agreement": "The slab's 3 methods with dispersion agree on the sign, and span 0.12 eV, or 19% of r²SCAN+rVV10's value. RPBE, without dispersion, has the opposite sign to r²SCAN+rVV10.", "zero_point_term_to_add_eV": {"r²SCAN+rVV10": -0.06}}, {"quantity": "reverse barrier", "definition": "The energy of the saddle less that of the path's end.", "eV": {"r²SCAN+rVV10": 2.05, "HSE06-D3(BJ)": 2.1, "rev-vdW-DF2": 2.02, "RPBE": 2.23, "ωB97M-V on a cluster": 2.21}, "agreement": "The slab's 3 methods with dispersion span 0.08 eV, or 4% of r²SCAN+rVV10's value.", "zero_point_term_to_add_eV": {"r²SCAN+rVV10": -0.11}}, {"quantity": "adsorption energy", "definition": "The energy of the adsorbed complex less that of the reactants apart. It's negative where the gas binds, before it reacts. Only places near the reacting sites were searched.", "eV": {"r²SCAN+rVV10": -1.63, "HSE06-D3(BJ)": -1.69, "rev-vdW-DF2": -1.49, "RPBE": -0.47, "ωB97M-V on a cluster": -1.65}, "agreement": "The slab's 3 methods with dispersion agree on the sign, and span 0.20 eV, or 12% of r²SCAN+rVV10's value. RPBE, without dispersion, has the same sign as r²SCAN+rVV10.", "zero_point_term_to_add_eV": {"r²SCAN+rVV10": 0.08}}, {"quantity": "reaction energy", "definition": "The energy of the products apart less that of the reactants apart. It's negative where the step releases energy. The surface after was relaxed from this path's end, and may not be in its lowest form.", "eV": {"r²SCAN+rVV10": -2.46, "HSE06-D3(BJ)": -2.48, "rev-vdW-DF2": -2.31, "RPBE": -1.75, "ωB97M-V on a cluster": -2.47}, "agreement": "The slab's 3 methods with dispersion agree on the sign, and span 0.17 eV, or 7% of r²SCAN+rVV10's value. RPBE, without dispersion, has the same sign as r²SCAN+rVV10.", "zero_point_term_to_add_eV": {"r²SCAN+rVV10": 0.01}}, {"quantity": "reaction energy before anything leaves", "definition": "The energy of the path's end less that of the reactants apart.", "eV": {"r²SCAN+rVV10": -2.68, "HSE06-D3(BJ)": -2.73, "rev-vdW-DF2": -2.53, "RPBE": -1.63, "ωB97M-V on a cluster": -2.71}, "agreement": "The slab's 3 methods with dispersion agree on the sign, and span 0.20 eV, or 7% of r²SCAN+rVV10's value. RPBE, without dispersion, has the same sign as r²SCAN+rVV10.", "zero_point_term_to_add_eV": {"r²SCAN+rVV10": 0.04}}, {"quantity": "desorption energy of what leaves", "definition": "The energy of the products apart less that of the path's end. It includes the surface's relaxation afterwards, and no barrier to it was searched for.", "eV": {"r²SCAN+rVV10": 0.22, "HSE06-D3(BJ)": 0.25, "rev-vdW-DF2": 0.22, "RPBE": -0.12, "ωB97M-V on a cluster": 0.23}, "agreement": "The slab's 3 methods with dispersion agree on the sign, and span 0.03 eV, or 14% of r²SCAN+rVV10's value. RPBE, without dispersion, has the opposite sign to r²SCAN+rVV10.", "zero_point_term_to_add_eV": {"r²SCAN+rVV10": -0.03}}], "rate_constants": {"about": "log₁₀ of rates in s⁻¹ over one saddle at one site, by harmonic transition-state theory. Each takes its method's energies, and r²SCAN+rVV10's quantum vibrations of the atoms that the zero-point terms cover, with those under 50 cm⁻¹ raised to that. The spread is that of the methods with dispersion. It isn't the whole error, since tunnelling, other paths, anharmonic motion and the other atoms' entropy are left out. None is given where a barrier is too low for the theory, or from a molecule that the method binds by under 3kT. They haven't been checked against measurements, and aren't rates of growth or etching.", "tables": [{"of": "From the gas over the saddle. It's for a free site and an ideal gas at 1 Torr, and holds while adsorbed molecules mostly desorb again. None is given where they would mostly fill the site.", "rates": [{"celsius": 300, "log10_per_second": {"r²SCAN+rVV10": null, "HSE06-D3(BJ)": null, "rev-vdW-DF2": 4.7, "RPBE": -5.0, "ωB97M-V on a cluster": null}}, {"celsius": 400, "log10_per_second": {"r²SCAN+rVV10": null, "HSE06-D3(BJ)": null, "rev-vdW-DF2": 4.0, "RPBE": -4.2, "ωB97M-V on a cluster": 4.0}}]}, {"of": "From the adsorbed complex over the saddle. The molecule can desorb instead, so this doesn't rank gases by how readily they react.", "rates": [{"celsius": 100, "log10_per_second": {"r²SCAN+rVV10": 1.6, "HSE06-D3(BJ)": 0.9, "rev-vdW-DF2": 1.9, "RPBE": 0.8, "ωB97M-V on a cluster": -0.4}, "spread_in_decades": 2.3}, {"celsius": 200, "log10_per_second": {"r²SCAN+rVV10": 4.2, "HSE06-D3(BJ)": 3.6, "rev-vdW-DF2": 4.3, "RPBE": 3.5, "ωB97M-V on a cluster": 2.6}, "spread_in_decades": 1.7}, {"celsius": 300, "log10_per_second": {"r²SCAN+rVV10": 5.8, "HSE06-D3(BJ)": 5.3, "rev-vdW-DF2": 6.0, "RPBE": 5.3, "ωB97M-V on a cluster": 4.5}, "spread_in_decades": 1.5}, {"celsius": 400, "log10_per_second": {"r²SCAN+rVV10": 7.0, "HSE06-D3(BJ)": 6.6, "rev-vdW-DF2": 7.1, "RPBE": 6.5, "ωB97M-V on a cluster": 5.9}, "spread_in_decades": 1.2}]}, {"of": "Backwards from the path's end over the saddle. The molecule can desorb instead, so this doesn't rank gases by how readily they react.", "rates": [{"celsius": 100, "log10_per_second": {"r²SCAN+rVV10": -15.0, "HSE06-D3(BJ)": -15.7, "rev-vdW-DF2": -14.6, "RPBE": null, "ωB97M-V on a cluster": -17.1}, "spread_in_decades": 2.5}, {"celsius": 200, "log10_per_second": {"r²SCAN+rVV10": -9.5, "HSE06-D3(BJ)": -10.0, "rev-vdW-DF2": -9.2, "RPBE": null, "ωB97M-V on a cluster": -11.2}, "spread_in_decades": 2.0}, {"celsius": 300, "log10_per_second": {"r²SCAN+rVV10": -6.0, "HSE06-D3(BJ)": -6.4, "rev-vdW-DF2": -5.7, "RPBE": null, "ωB97M-V on a cluster": -7.3}, "spread_in_decades": 1.6}, {"celsius": 400, "log10_per_second": {"r²SCAN+rVV10": -3.4, "HSE06-D3(BJ)": -3.8, "rev-vdW-DF2": -3.2, "RPBE": null, "ωB97M-V on a cluster": -4.6}, "spread_in_decades": 1.4}]}]}, "notes": ["A separate search over sites and conformers found no product of this equation alone that lies more than 0.05 eV below this path's.", "HSE06-D3(BJ)'s exact exchange is on VASP's coarser grid (PRECFOCK = Fast). "], "states": {"about": "All of these are r²SCAN+rVV10's, unless a key names another method. An atom's number is its place in the cell, and a bonded neighbour is any atom within about 1.3 times the sum of the covalent radii, which at a saddle can be a mere contact. Energies count from the surface before the step, with any arriving gas far away. An imaginary wavenumber is from DFT's curvature along a direction that the optimiser's model gave, so its size is roughly a lower limit. Stiff vibrations are the harmonic ones above 1300 cm⁻¹, of the atoms around the reacting bonds alone. A slab's gap and edges are those of the whole thin slab at its k-points, surface states and underside included, so they aren't the material's own. Where a molecule has no bound empty level, its LUMO is a state of its box. The dipole is the whole cell's, and is positive where its positive end is on top. Bader's charges are from VASP's smooth valence density, in basins that critic2 found, and in tests lay up to 0.23 e from those of our DFT code (about 6% of Si's, and 10% of H's). ", "in_order": [{"state": "the surface before the step", "is": "a minimum", "lengths_Å": {"N103–H115": 1.01}, "stiff_vibrations_per_cm": [1589, 3428, 3531], "bonded_neighbours_Å": {"N103": "H115 1.01, H113 1.02, Si79 1.73", "H115": "N103 1.01"}, "bader_charges_e": {"N103": -1.66, "H115": 0.41}, "gap_eV": {"r²SCAN+rVV10": 4.13, "HSE06-D3(BJ)": 4.67}, "band_edges_from_the_vacuum_eV": {"r²SCAN+rVV10": {"highest_filled": -4.84, "lowest_empty": -0.72}, "HSE06-D3(BJ)": {"highest_filled": -5.52, "lowest_empty": -0.85}}, "dipole_e_Å": 0.64}, {"state": "the arriving gas", "is": "a molecule of AlC₃H₉", "lengths_Å": {"Al121–C122": 1.95}, "bonded_neighbours_Å": {"Al121": "C126 1.95, C122 1.95, C130 1.95", "C122": "H125 1.09, H124 1.10, H123 1.10, Al121 1.95"}, "bader_charges_e": {"Al121": 2.25, "C122": -0.64}, "homo_lumo_gap_eV": {"r²SCAN+rVV10": 5.73, "HSE06-D3(BJ)": 6.39}}, {"state": "the adsorbed complex", "is": "a minimum off the path, the lowest that was found with the gas whole, which may lie at another site", "energy_eV": -1.63, "lengths_Å": {"Al121–C122": 2.01, "Al121–N104": 2.02, "Al121–H114": 2.44}, "bonded_neighbours_Å": {"N104": "H114 1.03, H116 1.03, Si80 1.78, Al121 2.02", "H114": "N104 1.03", "Al121": "C130 1.98, C122 2.01, C126 2.01, N104 2.02", "C122": "H125 1.10, H124 1.10, H123 1.10, Al121 2.01"}, "bader_charges_e": {"N104": -1.82, "H114": 0.49, "Al121": 2.31, "C122": -0.59, "sum over the atoms from the gas": -0.02}, "gap_eV": {"r²SCAN+rVV10": 4.04, "HSE06-D3(BJ)": 4.68}, "dipole_e_Å": 0.17, "other_bonds_since_the_reactants": "N104–Al121 formed"}, {"state": "the path's start", "is": "a minimum", "energy_eV": -1.45, "lengths_Å": {"H115–C122": 3.75, "Al121–N103": 2.04, "N103–H115": 1.02, "Al121–C122": 2.01}}, {"state": "the saddle", "is": "a saddle", "energy_eV": -0.63, "lengths_Å": {"H115–C122": 1.54, "Al121–N103": 2.05, "N103–H115": 1.2, "Al121–C122": 2.32}, "angles_deg": {"N103–H115–C122": 162, "Al121–C122–H115": 55, "H115–N103–Al121": 66, "C122–Al121–N103": 77}, "imaginary_wavenumber_per_cm": 976, "bonded_neighbours_Å": {"N103": "H113 1.02, H115 1.20, Si79 1.72, Al121 2.05", "H115": "N103 1.20, Al121 1.91", "Al121": "H115 1.91, C126 1.98, C130 2.00, C122 2.32, N103 2.05, N105 2.08", "C122": "H125 1.10, H124 1.10, H123 1.10, Al121 2.32"}, "bader_charges_e": {"N103": -1.83, "H115": 0.41, "Al121": 2.35, "C122": -0.42}, "gap_eV": {"r²SCAN+rVV10": 4.05, "HSE06-D3(BJ)": 4.6}, "dipole_e_Å": 0.11, "other_bonds_since_the_reactants": "N105–Al121 formed"}, {"state": "the path's end", "is": "a minimum", "energy_eV": -2.68, "lengths_Å": {"H115–C122": 1.09, "Al121–N103": 1.86, "N103–H115": 3.74, "Al121–C122": 4.95}, "bonded_neighbours_Å": {"N103": "H113 1.02, Si79 1.70, Al121 1.86", "H115": "C122 1.09", "Al121": "N103 1.86, N105 2.00, C126 1.97, C130 1.98", "C122": "H125 1.09, H115 1.09, H124 1.09, H123 1.09"}, "bader_charges_e": {"N103": -1.97, "H115": 0.04, "Al121": 2.35, "C122": -0.02}, "gap_eV": {"r²SCAN+rVV10": 4.17, "HSE06-D3(BJ)": 4.84}, "dipole_e_Å": 0.26, "other_bonds_since_the_reactants": "N105–Al121 formed"}, {"state": "the surface after the step", "is": "a minimum", "lengths_Å": {"Al121–N103": 1.85}, "bonded_neighbours_Å": {"N103": "H113 1.02, Si79 1.70, Al121 1.85", "Al121": "N103 1.85, N105 2.00, C126 1.97, C130 1.98"}, "bader_charges_e": {"N103": -1.97, "Al121": 2.35}, "gap_eV": {"r²SCAN+rVV10": 4.16, "HSE06-D3(BJ)": 4.79}, "band_edges_from_the_vacuum_eV": {"r²SCAN+rVV10": {"highest_filled": -5.35, "lowest_empty": -1.19}, "HSE06-D3(BJ)": {"highest_filled": -5.99, "lowest_empty": -1.2}}, "dipole_e_Å": 0.24, "other_bonds_since_the_reactants": "N105–Al121 formed"}, {"state": "the leaving gas", "is": "a molecule of CH₄", "lengths_Å": {"H115–C122": 1.09}, "bonded_neighbours_Å": {"H115": "C122 1.09", "C122": "H123 1.09, H124 1.09, H125 1.09, H115 1.09"}, "bader_charges_e": {"H115": -0.05, "C122": 0.08}, "homo_lumo_gap_eV": {"r²SCAN+rVV10": 9.67, "HSE06-D3(BJ)": 10.15}}]}, "structures": {"about": "Positions in Å of the reacting groups and the atoms that hold them, with the vacuum along +z. The slab is periodic in its plane, so two bonded atoms may be printed a cell apart. The minima and saddles are r²SCAN+rVV10's.", "the path's start": "Si79 1.33 9.18 12.81; N103 1.14 8.99 14.58; N105 -0.80 10.98 14.57; H113 0.46 9.75 14.82; H115 2.01 9.20 15.05; Al121 0.20 7.60 15.75; C122 0.76 5.69 15.46; H123 1.38 5.35 16.30; H124 1.28 5.38 14.55; H125 -0.16 5.09 15.52; C126 0.86 8.27 17.49; H127 1.95 8.19 17.61; H128 0.43 7.71 18.33; H129 0.60 9.32 17.67; C130 -1.76 7.86 15.49; H131 -2.06 8.50 14.65; H132 -2.29 6.90 15.36; H133 -2.18 8.32 16.39", "the saddle": "Si79 1.32 9.18 12.84; N103 1.06 8.97 14.53; N105 -0.88 10.96 14.58; H113 1.78 9.36 15.14; H115 0.66 7.93 14.97; Al121 -0.70 9.13 15.57; C122 -0.22 6.87 15.67; H123 0.66 6.26 15.93; H124 -0.78 6.31 14.91; H125 -0.83 6.86 16.59; C126 -0.04 9.77 17.32; H127 0.55 10.70 17.27; H128 0.61 9.03 17.81; H129 -0.85 9.96 18.03; C130 -2.65 8.71 15.41; H131 -3.26 9.58 15.17; H132 -2.91 7.91 14.71; H133 -2.98 8.36 16.40", "the path's end": "Si79 1.33 9.18 12.88; N103 1.22 9.00 14.57; N105 -0.91 10.96 14.57; H113 2.03 9.42 15.03; H115 0.82 5.39 15.45; Al121 -0.31 9.33 15.57; C122 0.35 4.43 15.64; H123 0.89 3.66 15.08; H124 -0.69 4.47 15.30; H125 0.37 4.20 16.70; C126 0.12 10.06 17.35; H127 0.90 10.83 17.33; H128 0.47 9.29 18.05; H129 -0.76 10.52 17.82; C130 -1.73 7.95 15.49; H131 -2.60 8.25 14.90; H132 -1.35 7.01 15.08; H133 -2.09 7.73 16.50"}, "run_times": ["search for the step's paths with the learned potential PET-MAD and D3(BJ) (133 atoms): 10,301 s on 16 vCPUs (AMD EPYC).", "first guesses at the step's saddles with the learned potential PET-MAD and D3(BJ) (133 atoms): 411 s on 16 vCPUs (Intel Xeon).", "searches for saddles and their ends with a learned potential, and not DFT, 3 runs (133 atoms): 41 to 332 s each on one shared H100.", "relaxations with a learned potential, and not DFT, 2 runs (128 to 133 atoms): 28 to 58 s each on one shared H100.", "checks of the proposed structures with the learned potential PET-MAD and D3(BJ), 2 runs (133 atoms): 43 to 536 s each on 8 vCPUs (AMD EPYC, Intel Xeon).", "search for the lowest product with the learned potential PET-MAD and D3(BJ) (133 atoms): 403 s on 16 vCPUs (Intel Xeon).", "single points of a molecule or a capped cluster in HSE06-D3(BJ), ωB97M-V, r²SCAN+rVV10, in a triple-zeta basis, in PySCF, 3 runs (5 to 21 atoms): 11 to 136 s each on 8 vCPUs (AMD EPYC).", "single points of a molecule or a capped cluster in HSE06-D3(BJ), ωB97M-V, r²SCAN+rVV10, in a triple-zeta basis, in PySCF, 4 runs (29 to 34 atoms): 168 to 283 s each on 16 vCPUs (AMD EPYC, Intel Xeon)."]}